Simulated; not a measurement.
{"formula": "Na4CdP2", "space_group": "R-3m", "property": "quasiparticle band gap", "method": {"name": "G₀W₀ from r²SCAN, without phonons or spin–orbit coupling, but for the values that name the coupling", "program": "dft", "known_error": "In our tests on 44 semiconductors without heavy atoms, none an oxide, G₀W₀ from r²SCAN missed the measured band gap by 0.15 eV on average, and was more often too wide."}, "notes": ["For the gap with spin–orbit coupling, each band edge is moved as the coupling moves it in r²SCAN.", "The DFT code gives the quasiparticle levels, and our own scripts extrapolate them in plane waves and k-points and interpolate them onto a denser mesh of k-points.", "Coordinates of k are in the reciprocal axes of the conventional cell."], "structure": {"cell": {"a": 4.968, "c": 25.486}, "sites": [["Na", "6c", 0, 0, 0.2065], ["Na", "6c", 0, 0, 0.4057], ["Cd", "3a", 0, 0, 0], ["P", "6c", 0, 0, 0.0938]], "relaxed_in": "r²SCAN+rVV10", "starting_structure": "a calculated one from the Materials Project"}, "values": {"band_gap_eV": 1.95, "gap_type": "indirect", "valence_top_at": "zone-boundary point k = (0, 0, 1.5)", "conduction_bottom_at": "Γ", "least_direct_gap_eV": 2.12, "least_direct_gap_at": "Γ", "numerical_error_eV": 0.06, "quasiparticle_weight_at_valence_top": 0.73, "quasiparticle_weight_at_conduction_bottom": 0.78, "gap_between_the_same_states_in_r²SCAN_eV": 1.2, "gap_between_the_same_states_with_bare_exchange_eV": 6.1, "band_gap_with_spin_orbit_eV": 1.94, "least_direct_gap_with_spin_orbit_eV": 2.1}, "ground_state": {"method": "r²SCAN+rVV10", "program": "dft", "energy_above_hull_meV_per_atom": 19, "band_gap_eV": 1.15, "magnetic_order": "none"}, "notes_on_the_results": {"notes": ["G₀W₀ starts from r²SCAN without rVV10, whose gap on this structure is 1.20 eV.", "On 64 k-points, with the screening and the empty bands cut off at 100 eV, G₀W₀'s gap is an unconverged 1.87 eV. Extrapolating the mesh, from 32 and 64 points, changes that by 0.00 eV. Extrapolating the basis, by runs with harder PAW files and cutoffs of up to 260 eV on a coarser mesh, and by a remainder that is fitted to higher cutoffs in small cells, changes it by +0.08 eV. An edge lies between the mesh's points, where the correction is interpolated. The numerical error is about ±0.06 eV, mostly from the basis.", "Spin–orbit coupling changes r²SCAN's gap by under 0.02 eV."]}, "run_times": {"this_property": ["G₀W₀@r²SCAN quasiparticle energies with their ground state, 6 runs (7 atoms): from 6 s (4 k-points, 445 bands, 100 eV screening cutoff) to 36 s (4 k-points, 1,761 bands, 260 eV screening cutoff) on 4 vCPUs (Intel Xeon), summing to 1.7 min.", "r²SCAN+rVV10 single point with band energies (7 atoms, 50 k-points, bands at 10 k-points): 7 s on 4 vCPUs (Intel Xeon).", "r²SCAN single point, 2 runs (7 atoms): 6 s (50 k-points) and 9 s (256 k-points) on 4 vCPUs (AMD EPYC).", "r²SCAN single point with band energies, 2 runs (7 atoms, 50 k-points): 6 s (bands at 13 k-points) and 10 s (bands at 56 k-points) on 4 vCPUs (AMD EPYC).", "r²SCAN+SOC single point with band energies (7 atoms, 50 k-points, with a search for the band edges over many further k-points): 7 s on 16 vCPUs (Intel Xeon).", "Together these used 11 vCPU-minutes."]}}